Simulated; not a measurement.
{"formula": "Ba2LaTi3O9", "space_group": "Cmmm", "property": "vacancy", "of": {"defect": "La vacancy", "charge": 0}, "method": {"name": "r²SCAN+U (U = 1.4 eV on Ti) supercell, relaxed in a fixed cell", "program": "dft", "known_error": ""}, "notes": ["It is in a ferromagnetic supercell of 60 atoms that repeats every 9.7 Å.", "No start put an electron or a hole on a chosen atom, so a lower state in which one is trapped may have been missed.", "In the compound the chemical potential of La is at most its element's, and wherever it is lower, the vacancy costs less by as much.", "The remaining notes are on the crystal's structure and ground state.", "r²SCAN+U can choose the wrong magnetic order, or give one to a crystal that really has none."], "caution": "Some of these results are doubtful; see the notes after them.", "values": {"formation_energy_with_its_atom_put_in_its_element_eV": 4.71, "the_same_with_no_atom_moved_eV": 6.85, "element_as": "double hcp La (space group P6_3/mmc)", "change_of_net_moment_muB": null}, "structure": {"cell": {"a": 5.636, "b": 16.887, "c": 3.971}, "sites": [["Ba", "4i", 0, 0.3325, 0], ["La", "2a", 0, 0, 0], ["Ti", "2c", 0.5, 0, 0.5], ["Ti", "4j", 0, 0.1663, 0.5], ["O", "2b", 0.5, 0, 0], ["O", "4f", 0.25, 0.25, 0.5], ["O", "4i", 0, 0.1593, 0], ["O", "8q", 0.2409, 0.0789, 0.5]], "relaxed_in": "r²SCAN+U (U = 1.4 eV on Ti)", "starting_structure": "a guess, made by putting other elements into another crystal's structure, and relaxing or resizing it with learned potentials"}, "ground_state": {"method": "r²SCAN+U", "program": "dft", "energy_above_hull_meV_per_atom": 0, "magnetic_order": "ferromagnetic"}, "notes_on_the_results": {"notes": ["Relaxing moves the nearest atoms: 12 O by 0.12 Å outwards on average.", "It changes the crystal's net moment by −3.92 μB. The supercell loses most of its net moment, so a lone defect's effect on the moment may be very different.", "A learned potential (PET-OMat) gave DFT its first guess, and found no other low minimum by pushing the atoms around this vacancy.", "The remaining notes are on the crystal's structure and ground state.", "The ground state's Fermi level lies about 0.6 eV above a gap of about 2.5 eV, with 1 electron between them for every 15 atoms.", "The crystal comes out as a metal with its U, which suits insulators: a U favours moments, and an order of charges or orbitals that would open a gap can be missed."]}, "run_times": {"this_property": ["The learned potential PET-OMat, relaxations of a supercell with a vacancy (59 atoms, 1 defect position): 42 s on 16 vCPUs (AMD EPYC).", "r²SCAN+U relaxation in a fixed cell, 3 runs (3×3×3 k-mesh, spin-polarised): from 59 s to 77 s (both of those: 59 atoms, 5 steps) on 16 vCPUs (AMD EPYC), summing to 3.4 min.", "r²SCAN+U single point, 3 runs: from 16 s (59 atoms, 3×3×3 k-mesh) to 76 s (59 atoms, 192 k-points) on 16 vCPUs (AMD EPYC), summing to 2.1 min.", "r²SCAN+U single point (15 atoms, 108 k-points, spin-polarised): 22 s on 4 vCPUs (AMD EPYC).", "Together these used 1.7 vCPU-hours.", "Its runs, timed or not, include those on the perfect crystal, but not any shared ones behind its element's energy."]}}